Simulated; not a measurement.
{"formula": "YNb3S6", "space_group": "P6_3/mcm", "property": "relaxed structure and formation energy", "method": {"name": "r²SCAN", "program": "dft", "known_error": "On compounds other than oxides and halides in our tests, it missed measured formation enthalpies by 0.06 eV per atom and volumes by 1.6% on average. Its competing phases and elements may have used one too. Put on one zero, their energies agreed within 0.13 meV per atom in nine of ten, but about one magnetic run in fifty ended in another state."}, "notes": ["A learned potential took the relaxation's first steps, and DFT finished it. No distortion of lower symmetry was looked for, except any that an order of spins or orbitals brings, so the crystal may be unstable against one.", "The hull is built from a list of measured and predicted phases of these elements, in the same method. Most of those were relaxed by a learned potential and then loosely by DFT, which in a few left the potential's cell as it was.", "In our tests the cohesive energies of 22 transition metals missed by 0.4 eV per atom on average, and a compound carries its elements' errors in proportion.", "A label such as Nb1 counts that element's sites, in the structure's order.", "Our list of phases has no other structure of this formula, so none was compared."], "caution": "Some of these results are doubtful; see the notes after them.", "structure": {"cell": {"a": 5.821, "c": 13.78}, "sites": [["Y", "2b", 0, 0, 0], ["Nb", "2a", 0, 0, 0.25], ["Nb", "4c", "1/3", "2/3", 0.25], ["S", "12k", 0.3374, 0, 0.136]], "relaxed_in": "r²SCAN", "before_relaxation": {"source": "a guess, made by putting other elements into another crystal's structure, and relaxing or resizing it with learned potentials", "space_group": "P6_3/mcm", "cell": {"a": 5.848, "c": 13.757}, "sites": [["Y", "2b", 0, 0, 0], ["Nb", "2a", 0, 0, 0.25], ["Nb", "4c", "1/3", "2/3", 0.25], ["S", "12k", 0.337, 0, 0.1363]]}}, "values": {"formation_energy_eV_per_atom": -1.641, "energy_above_hull_meV_per_atom": 0, "cohesive_energy_eV_per_atom": 5.76, "band_gap_eV": 0.52, "gap_is_direct": false, "least_direct_gap_eV": 0.95, "density_g_per_cm3": 4.6, "volume_Å3_per_atom": 20.21, "magnetic_order": "none", "dimensions_of_bonding": 3, "is_polar": false, "nearest_neighbours_Å": {"Nb–S": 2.49, "Y–S": 2.71}, "neighbours": {"Y": "6 S at 2.71 Å [YS₆ octahedron, angles 78 to 102°]", "Nb1": "6 S at 2.51 Å and 6 Nb at 3.36 Å [NbS₆ trigonal prism]", "Nb2": "6 S at 2.49 Å and 6 Nb at 3.36 Å [NbS₆ trigonal prism]", "S": "3 Nb (2 at 2.49 and 1 at 2.51 Å) and 1 Y at 2.71 Å"}, "shortest_distances_of_other_pairs_Å": {"Y–Nb": 3.44}, "lowest_mixture_of_other_formulas": [{"formula": "Nb2S3", "space_group": "P6_322", "share_of_atoms": 0.429, "formation_energy_eV_per_atom": -1.341, "structure_is_from": "our own calculations"}, {"formula": "Y6Nb5S16", "space_group": "Amm2", "share_of_atoms": 0.386, "formation_energy_eV_per_atom": -1.94, "structure_is_by_analogy": true}, {"formula": "YNb4S8", "space_group": "P6_3/mmc", "share_of_atoms": 0.186, "formation_energy_eV_per_atom": -1.556, "structure_is_by_analogy": true}], "energy_above_that_mixture_meV_per_atom": -29}, "notes_on_the_results": {"notes": ["With a gap as narrow as this crystal's, r²SCAN can put the wrong valley lowest, as it does in Ge.", "Through its 6 S, Y shares faces with 2 Nb, and corners with 12 Nb. Through its 6 S, Nb1 shares faces with 2 Y, and edges with 6 Nb. Through its 6 S, Nb2 shares edges with 6 Nb, and corners with 6 Y.", "The formation energy is relative to hcp Y (ferromagnetic in r²SCAN, unlike the real metal; the moments lower that metal by about 40 meV per Y atom), bcc Nb and orthorhombic S₈.", "The relaxed crystal is itself among the listed phases, one built by analogy with a form of PbNb₃S₆.", "No moments survive from a start with parallel spins.", "The band gap is indirect, from Γ to M. The least direct gap lies at Γ.", "At its size, the gap in r²SCAN is typically 20 to 40% too narrow, by our tests, and can be under half the real one."]}, "run_times": {"relaxation_and_ground_state": ["The learned potential PET-MAD, first guess at the structure, which DFT may not use (20 atoms): 14 s on 4 vCPUs (Intel Xeon).", "r²SCAN single point, 3 runs (20 atoms): from 15 s (32 k-points, spin-polarised) to 24 s (192 k-points) on 4 vCPUs (AMD EPYC), summing to 55 s.", "r²SCAN relaxation (20 atoms, 75 k-points, 5 steps): 6 s on 16 vCPUs (AMD EPYC).", "r²SCAN single point with band energies (20 atoms, 81 k-points, bands at 46 k-points): 11 s on 16 vCPUs (AMD EPYC).", "r²SCAN single point with band energies (20 atoms, 81 k-points, bands at 18 k-points): 19 s on 4 vCPUs (AMD EPYC).", "Together these used 10 vCPU-minutes."]}}